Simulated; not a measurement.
{"material": "CuTe on AlGaN₂(10-10)", "family": "contacts to nitride semiconductors", "design": {"semiconductor": "AlGaN2", "face": "(10-10)", "contact": "CuTe"}, "name": "CuTe on AlGaN₂(10-10)", "semiconductor": "AlGaN2", "semiconductor_face": "(10-10)", "contact": "CuTe", "contact_structure": "relaxed from COD 1526237", "contact_space_group": "Pmmn", "spin": "none, so any magnetic order is left out", "terminating_element": null, "segregated_element": null, "method": "Periodic cells of alternating semiconductor and contact, each with two interfaces and its own orientation of the contact, which takes the strain. The learned potential PET-MAD chose each cell's endings and arrangement. Our DFT code then relaxed all but the semiconductor's middle in r²SCAN (PAW, 480 eV). A barrier joins r²SCAN's Fermi level to the bulk's HSE06 band edges through the electrostatic potential in that middle, with spin–orbit coupling in the valence edge. It is the named face's, and the interface energy is the mean of that face's and the opposite one's. The interface energy is against the bulk semiconductor and the strained contact, whose strain energy is the learned potential's, at the chemical potentials given, which are in the middle of any range that is left free, and against the pure element for any added atoms. That with no reservoir has each cell at the potentials that favour it least, of those that the two crystals allow with the difference between the two mixed elements held as given. A relaxation has settled once its forces are under 0.12 eV/Å and the next step promises under 0.03 eV, or once they are under 0.35 eV/Å and two steps have gained under 0.03 eV.", "check_against_measurements": {"summary": "This method failed its comparison with measurements on such contacts. Against published electron barriers of 13 contacts on GaN and AlN, it was 1.16 eV off (root mean square), though studies of n-type and p-type layers differ by more than that among themselves. Within one study, the difference between two contacts was 1.00 eV off, which is worse than the 0.42 eV of predicting none. AlGaN₂, BN, most compounds and interface energies are unchecked. That comparison came before the search was made to favour stoichiometric faces, and a rerun of most of its cases was still worse than predicting none. The calculated gaps of GaN and AlN are 3.15 and 5.61 eV, against a measured 3.43 (Liu et al., MRS Proceedings) and 6.02 (Physical Review B 82, 075208, 2010). So these values are this method's, and aren't known to be a real contact's.", "properties": {}}, "notes": ["with one cell, the barrier is that of the arrangement found, and another search could give a different one", "this face is nonpolar, but the ordered crystal's two sides differ, so the barrier is one side's, and is rough, as the potential's slope in the semiconductor's middle is followed in a straight line to the face", "every interface is clean and at 0 K; the search lets the outer 3 to 4 Å of each crystal mix, which for a reactive metal can take up most or all of the contact, as that may be only 11 Å thick", "the search is short and can miss the lowest arrangement, and the barriers have no image lowering or band bending", "the k-mesh is shifted to leave out the zone's centre, so states at a band's very edge aren't sampled; a negative barrier means that the Fermi level lies in the band, and its size is rough", "VASP supplied the band edges' small steps from the k-mesh to the true extrema, and the spin–orbit shift", "the two mixed elements' chemical potentials differ as the energies of formation of AlN and GaN do, or as nearly as the contact allows", "in choosing the cells, any more or less N than a stoichiometric face has was priced at whichever end of the semiconductor's range of chemical potentials favours it least", "AlGaN₂ is an ordered crystal, which stands for the alloy with equal parts"], "caution": "Some of these results are doubtful; see the notes after them.", "electron_barrier_eV": 2.18, "hole_barrier_eV": 2.01, "hse06_band_gap_eV": 4.18, "interface_energy_J_per_m2": 1.81, "interface_energy_with_no_reservoir_J_per_m2": 1.85, "values_are": "means over the cells", "cells_without_a_result": 0, "barrier_standard_error_eV": 0.27, "barrier_standard_error_is": "from the 0.27 eV by which such a contact's cells usually scatter", "chemical_potentials_against_the_elements_eV": {"Al": -2.6, "Ga": -0.65, "N": -0.65, "Cu": -0.08, "Te": -0.08}, "cells": [{"contact_face": "(001)", "contact_strains_percent": [0.1, -1.4], "area_angstrom2": 64.1, "formula": "Al36Cu19Ga36N72Te23", "electron_barrier_eV": 2.18, "hole_barrier_eV": 2.01, "interface_energy_J_per_m2": 1.81, "rough_electron_barrier_at_the_opposite_face_eV": 1.91, "k_mesh": [6, 2, 1], "largest_force_eV_per_angstrom": 0.059, "relaxation_settled": true, "thickest_mixed_layer_angstrom": 0.0, "contact_atoms": 42, "contact_atoms_over_3.6_angstrom_from_the_semiconductors": 28, "structure_from_the_learned_potential": {"lattice_angstrom": [[0.0, 5.098, 0.0], [-12.582, 0.0, 0.0], [2.331, -0.112, 41.054]], "species": ["Cu", "Cu", "Te", "Te", "Te", "Te", "Te", "Te", "Cu", "Cu", "Cu", "Cu", "N", "N", "N", "Al", "Al", "N", "Al", "Al", "Ga", "Ga", "N", "Ga", "Ga", "N", "N", "N", "N", "N", "Al", "Al", "N", "N", "Al", "Al", "N", "N", "N", "N", "Ga", "Ga", "Ga", "Ga", "Al", "N", "Al", "N", "Al", "N", "Al", "N", "Ga", "N", "Ga", "N", "Ga", "N", "Ga", "N", "Al", "N", "Al", "N", "Al", "N", "Al", "N", "Ga", "N", "Ga", "N", "Ga", "N", "Ga", "N", "Al", "N", "Al", "N", "Al", "N", "Al", "N", "Ga", "N", "Ga", "N", "Ga", "N", "Ga", "N", "Al", "N", "Al", "N", "Al", "N", "Al", "N", "Ga", "N", "Ga", "N", "Ga", "N", "Ga", "N", "Al", "N", "Al", "N", "Al", "N", "Al", "N", "Ga", "N", "Ga", "N", "Ga", "N", "Ga", "N", "Al", "Al", "Al", "Al", "N", "N", "N", "N", "N", "N", "N", "N", "Ga", "Ga", "Ga", "Ga", "Al", "Al", "Al", "Al", "N", "N", "N", "N", "N", "N", "N", "N", "Ga", "Ga", "Ga", "Ga", "Cu", "Cu", "Cu", "Te", "Te", "Te", "Te", "Te", "Te", "Te", "Te", "Te", "Te", "Te", "Te", "Cu", "Cu", "Cu", "Cu", "Cu", "Cu", "Cu", "Cu", "Cu", "Cu", "Te", "Te", "Te", "Te", "Te"], "cartesian_positions_angstrom": [[-12.127, 0.502, -16.474], [-6.61, 3.909, -15.54], [-1.298, 3.955, -15.603], [-9.071, 3.347, -15.478], [-4.534, 2.412, -15.179], [-10.603, 0.203, -14.249], [-6.718, 0.751, -13.837], [-1.628, 0.731, -13.441], [-5.908, 3.19, -13.186], [-3.372, 2.776, -13.063], [-9.252, 2.072, -13.164], [-0.454, 3.195, -13.304], [-9.415, 3.165, -11.509], [-0.025, 3.21, -11.393], [-6.275, 3.246, -11.295], [-9.459, 5.025, -11.34], [-12.637, 5.041, -11.213], [-3.128, 3.242, -11.251], [-6.281, 5.081, -11.232], [-3.095, 5.072, -11.168], [-10.999, 2.543, -10.58], [-7.878, 2.557, -10.519], [-4.698, 0.608, -10.44], [-4.718, 2.567, -10.427], [-1.546, 2.562, -10.409], [-7.899, 0.581, -10.471], [-11.023, 0.567, -10.502], [-1.556, 0.608, -10.303], [-11.007, 3.197, -8.709], [-7.875, 3.202, -8.672], [-4.718, 5.104, -8.583], [-7.882, 5.094, -8.62], [-4.716, 3.216, -8.604], [-1.562, 3.216, -8.589], [-11.007, 5.09, -8.632], [-1.562, 5.099, -8.519], [-3.154, 0.586, -7.689], [-6.306, 0.582, -7.733], [-9.45, 0.578, -7.733], [-12.55, 0.583, -7.702], [-9.446, 2.548, -7.75], [-6.308, 2.553, -7.726], [-12.553, 2.548, -7.724], [-3.145, 2.55, -7.698], [-6.294, 0.009, -5.898], [-6.295, 3.211, -5.911], [-3.15, 0.006, -5.875], [-3.144, 3.213, -5.892], [-12.572, 0.006, -5.884], [-12.577, 3.21, -5.908], [-9.437, 0.007, -5.901], [-9.44, 3.207, -5.924], [-7.864, 2.55, -4.994], [-7.864, 0.584, -4.994], [-4.718, 2.55, -4.994], [-4.718, 0.584, -4.994], [-1.573, 2.55, -4.994], [-1.573, 0.584, -4.994], [-11.009, 2.55, -4.994], [-11.009, 0.584, -4.994], [-4.718, 0.012, -3.178], [-4.718, 3.217, -3.178], [-1.573, 0.012, -3.178], [-1.573, 3.217, -3.178], [-11.009, 0.012, -3.178], [-11.009, 3.217, -3.178], [-7.864, 0.012, -3.178], [-7.864, 3.217, -3.178], [-6.291, 2.55, -2.27], [-6.291, 0.584, -2.27], [-3.145, 2.55, -2.27], [-3.145, 0.584, -2.27], [-12.582, 2.55, -2.27], [-12.582, 0.584, -2.27], [-9.436, 2.55, -2.27], [-9.436, 0.584, -2.27], [-3.145, 0.012, -0.454], [-3.145, 3.217, -0.454], [-12.582, 0.012, -0.454], [-12.582, 3.217, -0.454], [-9.436, 0.012, -0.454], [-9.436, 3.217, -0.454], [-6.291, 0.012, -0.454], [-6.291, 3.217, -0.454], [-4.718, 2.55, 0.454], [-4.718, 0.584, 0.454], [-1.573, 2.55, 0.454], [-1.573, 0.584, 0.454], [-11.009, 2.55, 0.454], [-11.009, 0.584, 0.454], [-7.864, 2.55, 0.454], [-7.864, 0.584, 0.454], [-1.573, 0.012, 2.27], [-1.573, 3.217, 2.27], [-11.009, 0.012, 2.27], [-11.009, 3.217, 2.27], [-7.864, 0.012, 2.27], [-7.864, 3.217, 2.27], [-4.718, 0.012, 2.27], [-4.718, 3.217, 2.27], [-3.145, 2.55, 3.178], [-3.145, 0.584, 3.178], [-12.582, 2.55, 3.178], [-12.582, 0.584, 3.178], [-9.436, 2.55, 3.178], [-9.436, 0.584, 3.178], [-6.291, 2.55, 3.178], [-6.291, 0.584, 3.178], [-12.582, 0.012, 4.994], [-12.582, 3.217, 4.994], [-9.436, 0.012, 4.994], [-9.436, 3.217, 4.994], [-6.291, 0.012, 4.994], [-6.291, 3.217, 4.994], [-3.145, 0.012, 4.994], [-3.145, 3.217, 4.994], [-1.573, 2.555, 5.896], [-1.576, 0.591, 5.899], [-11.008, 2.554, 5.89], [-11.011, 0.593, 5.892], [-7.861, 2.552, 5.897], [-7.862, 0.588, 5.898], [-4.721, 2.557, 5.905], [-4.716, 0.591, 5.907], [-11.01, 5.115, 7.696], [-1.577, 5.12, 7.708], [-7.857, 5.113, 7.709], [-4.722, 5.119, 7.722], [-11.01, 3.22, 7.715], [-1.58, 3.224, 7.727], [-7.852, 3.218, 7.723], [-4.724, 3.22, 7.745], [-9.44, 0.588, 8.585], [-12.584, 0.592, 8.597], [-3.144, 0.594, 8.622], [-6.294, 0.59, 8.626], [-9.432, 2.544, 8.602], [0.008, 2.549, 8.597], [-3.153, 2.552, 8.624], [-6.295, 2.549, 8.647], [-9.44, 5.131, 10.4], [0.014, 5.133, 10.416], [-3.15, 5.133, 10.45], [-6.301, 5.13, 10.453], [-9.419, 3.228, 10.423], [0.012, 3.24, 10.44], [-3.148, 3.234, 10.504], [-6.282, 3.229, 10.514], [-1.557, 0.624, 11.259], [-4.724, 0.641, 11.258], [-7.883, 0.631, 11.253], [-11.012, 0.638, 11.248], [-10.986, 2.546, 11.355], [-7.878, 2.528, 11.337], [-4.718, 2.535, 11.404], [-1.547, 2.522, 11.22], [-4.717, 4.816, 12.886], [-1.344, 5.511, 13.13], [-8.18, 4.795, 12.879], [-10.889, 4.371, 13.264], [-7.73, 2.836, 14.28], [-1.64, 3.049, 14.191], [-4.535, 2.838, 14.264], [-10.328, 2.254, 15.287], [-7.784, 0.051, 16.814], [-1.149, 5.651, 15.597], [-8.735, 1.902, 18.801], [-5.929, 3.859, 18.582], [-1.097, 2.743, 18.837], [-11.24, -0.441, 18.887], [-3.574, 0.857, 18.804], [-10.112, 3.276, 20.739], [-7.326, 0.397, 20.392], [-2.391, 4.392, 20.458], [-12.461, 1.104, 20.532], [-4.695, 2.272, 20.581], [-9.867, 0.695, 20.818], [-7.171, 2.943, 20.734], [-2.209, 1.888, 21.127], [-12.62, 3.643, 21.102], [-4.936, -0.261, 20.903], [-11.078, 2.02, 22.788], [-8.512, 4.344, 22.517], [-3.679, 3.466, 22.699], [-1.151, 0.184, 22.738], [-6.145, 1.353, 22.577]]}, "structure_relaxed_in_r2scan": {"lattice_angstrom": [[0.0, 5.098, 0.0], [-12.582, 0.0, 0.0], [2.519, 0.033, 41.303]], "species": ["Cu", "Cu", "Te", "Te", "Te", "Te", "Te", "Te", "Cu", "Cu", "Cu", "Cu", "N", "N", "N", "Al", "Al", "N", "Al", "Al", "Ga", "Ga", "N", "Ga", "Ga", "N", "N", "N", "N", "N", "Al", "Al", "N", "N", "Al", "Al", "N", "N", "N", "N", "Ga", "Ga", "Ga", "Ga", "Al", "N", "Al", "N", "Al", "N", "Al", "N", "Ga", "N", "Ga", "N", "Ga", "N", "Ga", "N", "Al", "N", "Al", "N", "Al", "N", "Al", "N", "Ga", "N", "Ga", "N", "Ga", "N", "Ga", "N", "Al", "N", "Al", "N", "Al", "N", "Al", "N", "Ga", "N", "Ga", "N", "Ga", "N", "Ga", "N", "Al", "N", "Al", "N", "Al", "N", "Al", "N", "Ga", "N", "Ga", "N", "Ga", "N", "Ga", "N", "Al", "N", "Al", "N", "Al", "N", "Al", "N", "Ga", "N", "Ga", "N", "Ga", "N", "Ga", "N", "Al", "Al", "Al", "Al", "N", "N", "N", "N", "N", "N", "N", "N", "Ga", "Ga", "Ga", "Ga", "Al", "Al", "Al", "Al", "N", "N", "N", "N", "N", "N", "N", "N", "Ga", "Ga", "Ga", "Ga", "Cu", "Cu", "Cu", "Te", "Te", "Te", "Te", "Te", "Te", "Te", "Te", "Te", "Te", "Te", "Te", "Cu", "Cu", "Cu", "Cu", "Cu", "Cu", "Cu", "Cu", "Cu", "Cu", "Te", "Te", "Te", "Te", "Te"], "cartesian_positions_angstrom": [[-12.236, 0.478, -16.598], [-6.719, 3.94, -15.544], [-1.313, 3.94, -15.569], [-9.187, 3.373, -15.386], [-4.603, 2.526, -15.207], [-10.734, 0.289, -14.288], [-6.82, 0.766, -13.822], [-1.715, 0.747, -13.459], [-5.927, 3.107, -13.17], [-3.352, 2.877, -13.106], [-9.202, 2.024, -13.15], [-0.379, 3.158, -13.32], [-9.406, 3.192, -11.499], [-0.016, 3.231, -11.388], [-6.275, 3.258, -11.277], [-9.442, 5.061, -11.37], [-12.64, 5.069, -11.248], [-3.126, 3.243, -11.246], [-6.294, 5.093, -11.23], [-3.092, 5.074, -11.18], [-10.99, 2.564, -10.586], [-7.88, 2.564, -10.509], [-4.7, 0.611, -10.436], [-4.712, 2.571, -10.432], [-1.541, 2.57, -10.42], [-7.892, 0.591, -10.438], [-11.02, 0.586, -10.504], [-1.556, 0.616, -10.304], [-11.003, 3.204, -8.701], [-7.872, 3.208, -8.652], [-4.716, 5.105, -8.591], [-7.878, 5.1, -8.618], [-4.716, 3.216, -8.596], [-1.559, 3.22, -8.588], [-11.006, 5.101, -8.648], [-1.56, 5.106, -8.531], [-3.153, 0.589, -7.686], [-6.3, 0.586, -7.722], [-9.447, 0.584, -7.729], [-12.55, 0.587, -7.698], [-9.445, 2.551, -7.749], [-6.306, 2.554, -7.726], [-12.551, 2.551, -7.729], [-3.14, 2.552, -7.703], [-6.293, 0.009, -5.9], [-6.294, 3.211, -5.904], [-3.149, 0.007, -5.881], [-3.145, 3.214, -5.889], [-12.572, 0.007, -5.89], [-12.575, 3.211, -5.905], [-9.44, 0.008, -5.907], [-9.439, 3.208, -5.919], [-7.864, 2.55, -4.994], [-7.864, 0.584, -4.994], [-4.718, 2.55, -4.994], [-4.718, 0.584, -4.994], [-1.573, 2.55, -4.994], [-1.573, 0.584, -4.994], [-11.009, 2.55, -4.994], [-11.009, 0.584, -4.994], [-4.718, 0.012, -3.178], [-4.718, 3.217, -3.178], [-1.573, 0.012, -3.178], [-1.573, 3.217, -3.178], [-11.009, 0.012, -3.178], [-11.009, 3.217, -3.178], [-7.864, 0.012, -3.178], [-7.864, 3.217, -3.178], [-6.291, 2.55, -2.27], [-6.291, 0.584, -2.27], [-3.145, 2.55, -2.27], [-3.145, 0.584, -2.27], [-12.582, 2.55, -2.27], [-12.582, 0.584, -2.27], [-9.436, 2.55, -2.27], [-9.436, 0.584, -2.27], [-3.145, 0.012, -0.454], [-3.145, 3.217, -0.454], [-12.582, 0.012, -0.454], [-12.582, 3.217, -0.454], [-9.436, 0.012, -0.454], [-9.436, 3.217, -0.454], [-6.291, 0.012, -0.454], [-6.291, 3.217, -0.454], [-4.718, 2.55, 0.454], [-4.718, 0.584, 0.454], [-1.573, 2.55, 0.454], [-1.573, 0.584, 0.454], [-11.009, 2.55, 0.454], [-11.009, 0.584, 0.454], [-7.864, 2.55, 0.454], [-7.864, 0.584, 0.454], [-1.573, 0.012, 2.27], [-1.573, 3.217, 2.27], [-11.009, 0.012, 2.27], [-11.009, 3.217, 2.27], [-7.864, 0.012, 2.27], [-7.864, 3.217, 2.27], [-4.718, 0.012, 2.27], [-4.718, 3.217, 2.27], [-3.145, 2.55, 3.178], [-3.145, 0.584, 3.178], [-12.582, 2.55, 3.178], [-12.582, 0.584, 3.178], [-9.436, 2.55, 3.178], [-9.436, 0.584, 3.178], [-6.291, 2.55, 3.178], [-6.291, 0.584, 3.178], [-12.582, 0.012, 4.994], [-12.582, 3.217, 4.994], [-9.436, 0.012, 4.994], [-9.436, 3.217, 4.994], [-6.291, 0.012, 4.994], [-6.291, 3.217, 4.994], [-3.145, 0.012, 4.994], [-3.145, 3.217, 4.994], [-1.576, 2.548, 5.903], [-1.575, 0.587, 5.891], [-11.011, 2.548, 5.895], [-11.008, 0.589, 5.885], [-7.861, 2.547, 5.896], [-7.862, 0.586, 5.887], [-4.717, 2.549, 5.907], [-4.718, 0.585, 5.904], [-11.01, 5.109, 7.694], [-1.581, 5.107, 7.706], [-7.854, 5.105, 7.697], [-4.712, 5.107, 7.728], [-11.016, 3.214, 7.711], [-1.587, 3.211, 7.721], [-7.855, 3.211, 7.711], [-4.717, 3.209, 7.73], [-9.429, 0.586, 8.57], [-12.583, 0.588, 8.574], [-3.136, 0.581, 8.624], [-6.297, 0.578, 8.61], [-9.438, 2.54, 8.592], [-0.01, 2.542, 8.613], [-3.151, 2.538, 8.645], [-6.289, 2.534, 8.624], [-9.425, 5.12, 10.385], [-0.009, 5.125, 10.393], [-3.127, 5.111, 10.469], [-6.295, 5.101, 10.442], [-9.436, 3.225, 10.408], [-0.024, 3.229, 10.433], [-3.167, 3.214, 10.486], [-6.297, 3.206, 10.465], [-1.538, 0.614, 11.28], [-4.719, 0.604, 11.238], [-7.878, 0.586, 11.281], [-10.998, 0.651, 11.181], [-11.018, 2.571, 11.334], [-7.884, 2.508, 11.267], [-4.738, 2.503, 11.384], [-1.582, 2.515, 11.323], [-4.841, 4.74, 12.879], [-0.905, 5.403, 13.157], [-8.178, 5.032, 13.125], [-10.993, 4.522, 13.178], [-7.893, 2.52, 14.026], [-2.064, 3.288, 13.914], [-4.972, 2.67, 14.187], [-10.939, 2.975, 15.761], [-8.161, -0.406, 15.767], [-0.687, 6.523, 15.477], [-8.73, 1.8, 18.933], [-6.012, 3.889, 18.882], [-1.099, 2.854, 19.107], [-11.234, -0.26, 19.045], [-3.525, 0.876, 19.008], [-10.008, 3.249, 20.689], [-7.358, 0.294, 20.494], [-2.331, 4.47, 20.725], [-12.426, 1.263, 20.758], [-4.774, 2.401, 20.633], [-9.886, 0.707, 21.069], [-7.323, 2.835, 20.927], [-2.26, 1.947, 21.336], [-12.487, 3.787, 21.323], [-4.882, -0.169, 21.065], [-11.034, 2.148, 22.943], [-8.52, 4.326, 22.71], [-3.739, 3.499, 22.884], [-1.129, 0.282, 22.946], [-6.159, 1.348, 22.708]]}}], "notes_on_the_results": {"notes": ["the learned potential has this contact's own cell up to 4% from r²SCAN's, so its choice of cells, and the strain energy that the interface energy rests on, are less sure"]}, "run_times": ["structure search with the learned potential PET-MAD (186 atoms): 1,049 s on 16 vCPUs (AMD EPYC).", "r²SCAN relaxation in our DFT code (186 atoms): 1,111 s on 16 vCPUs (Intel Xeon).", "r²SCAN single point in our DFT code (186 atoms): 1,685 s on 16 vCPUs (Intel Xeon)."]}